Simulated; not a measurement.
{"formula": "Ag2ZrTe3", "space_group": "C2/m", "property": "band gap", "method": {"name": "HSE06, without phonons or spin–orbit coupling, but for the values that name the coupling", "program": "dft", "known_error": "In our tests on nine compounds of Cu with an early transition metal, HSE06 was usually too wide, by 0.3 eV on average, and in two such oxides of Ag it was within 0.25."}, "notes": ["HSE06's band edges were sought on its k-mesh, at points where the ground state's bands lie at or near their edges, and where its own levels pointed to a narrower gap. So a place that symmetry doesn't fix is usually taken from those bands, and is only rough.", "The change that spin–orbit coupling makes to the gap is from HSE06 made self-consistent with it.", "Coordinates of k are in the reciprocal axes of the conventional cell."], "values": {"band_gap_eV": 0.89, "gap_type": "indirect", "valence_top_at": "near k = (0, 0.13, 0)", "conduction_bottom_at": "zone-boundary point k = (0, 0, 0.5)", "least_direct_gap_eV": 1.08, "least_direct_gap_at": "zone-boundary point k = (1, 0, 0)", "band_gap_with_spin_orbit_eV": 0.77, "least_direct_gap_with_spin_orbit_eV": 0.98}, "structure": {"cell": {"a": 21.019, "b": 4.216, "c": 7.533, "beta": 92.97}, "sites": [["Ag", "4i", 0.04, 0, 0.1584], ["Ag", "4i", 0.2921, 0, 0.5506], ["Zr", "4i", 0.3536, 0, 0.9367], ["Te", "4i", 0.0962, 0, 0.8311], ["Te", "4i", 0.2429, 0, 0.1981], ["Te", "4i", 0.4217, 0, 0.6268]], "relaxed_in": "r²SCAN+rVV10", "starting_structure": "a calculated one, made by putting other elements into a structure from the Materials Project or the Crystallography Open Database and relaxing it with the learned potential PET-OMat"}, "ground_state": {"method": "r²SCAN+rVV10", "program": "dft", "energy_above_hull_meV_per_atom": 7, "band_gap_eV": 0.56, "band_gap_with_spin_orbit_eV": 0.47, "magnetic_order": "none"}, "run_times": {"this_property": ["HSE06 single point with band energies, 3 runs (12 atoms): from 22 s (15 k-points, bands at 4 k-points) to 1.7 min (64 k-points, bands at 6 k-points) on 16 vCPUs (AMD EPYC), summing to 3.3 min.", "HSE06 single point (12 atoms, 64 k-points): 5.2 min on 16 vCPUs (AMD EPYC).", "HSE06+SOC single point with band energies (12 atoms, 15 k-points, bands at 4 k-points): 2.2 min on 32 vCPUs (AMD EPYC).", "Together these used 3.5 vCPU-hours."]}}